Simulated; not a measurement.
{"formula": "Zr5AlPb2", "space_group": "I4/mcm", "property": "Bader charges", "method": {"name": "r²SCAN, with Bader's analysis of the density", "program": "our DFT code", "known_error": "In our tests on over 100 crystals, our DFT code's and VASP's mean charges of an element differed by 0.01 e in the median, and by about 0.3 e at most, in perchlorates, where our DFT code's match a calculation with all the electrons."}, "notes": ["Sites are numbered by element in the order of the structure's list, and are given only where an element's atoms differ by 0.05 e or more.", "A Bader charge is not an oxidation state: in a salt it's usually smaller, and in an alloy it also counts how the atoms share the space.", "Our own script averages the atoms' charges, and gives any maximum of the density on a bond between two like atoms of a non-metal or metalloid to those atoms.", "Electrons between the atoms, as in an electride, count as an atom's unless the density has a maximum there.", "The values leave out spin–orbit coupling."], "caution": "The crystal's structure or ground state is in some doubt; see the notes after the results.", "structure": {"cell": {"a": 11.329, "c": 5.573}, "sites": [["Zr", "4b", 0, 0.5, 0.25], ["Zr", "16k", 0.0756, 0.2122, 0], ["Al", "4a", 0, 0, 0.25], ["Pb", "8h", 0.1645, 0.6645, 0]], "relaxed_in": "r²SCAN", "starting_structure": "a calculated one from the Materials Cloud three-dimensional crystals database, as copied in the data set Massive Atomic Diversity"}, "values": {"mean_charges_e": {"Zr": 0.94, "Al": -1.36, "Pb": -1.66}, "charges_of_unlike_sites_e": {"Zr1": 0.77, "Zr2": 0.98}, "mean_basin_volumes_Å3": {"Zr": 18.7, "Al": 22.6, "Pb": 31.3}}, "ground_state": {"method": "r²SCAN", "program": "our DFT code", "energy_above_hull_meV_per_atom": 0, "magnetic_order": "ferromagnetic", "kind_of_order_is_decided_in_this_method": false}, "notes_on_the_results": {"notes": ["The remaining notes are on the crystal's structure and ground state.", "The magnetic order is undecided, since the lowest states are too close to rank with confidence. DFT often gives a metal weak moments that the real one lacks, so this one's may not be real."]}, "run_times": {"this_property": ["Our DFT code, r²SCAN single point with Bader charges (16 atoms, 320 k-points, spin-polarised): 67 s on 16 vCPUs (AMD EPYC)."]}}